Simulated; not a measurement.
{"formula": "Cs3KZn2Br8", "space_group": "P-3m1", "property": "band gap", "method": {"name": "HSE06, without phonons or spin–orbit coupling, but for the values that name the coupling", "program": "dft"}, "notes": ["The change that spin–orbit coupling makes to the gap is from HSE06 made self-consistent with it."], "structure": {"cell": {"a": 7.787, "c": 10.033}, "sites": [["Cs", "1a", 0, 0, 0], ["Cs", "2d", "1/3", "2/3", 0.3796], ["K", "1b", 0, 0, 0.5], ["Zn", "2d", "1/3", "2/3", 0.8034], ["Br", "2d", "1/3", "2/3", 0.036], ["Br", "6i", 0.1708, 0.8292, 0.7019]], "relaxed_in": "r²SCAN+rVV10", "starting_structure": "a calculated one from the Alexandria database"}, "values": {"band_gap_eV": 5.14, "gap_type": "direct", "valence_top_at": "Γ", "conduction_bottom_at": "Γ", "least_direct_gap_eV": 5.14, "band_gap_with_spin_orbit_eV": 4.97, "least_direct_gap_with_spin_orbit_eV": 4.97}, "ground_state": {"method": "r²SCAN+rVV10", "program": "dft", "energy_above_hull_meV_per_atom": 44, "band_gap_eV": 4.47, "magnetic_order": "none"}, "notes_on_the_results": {"on_the_method": {"known_error": "In our tests on ten ionic halides to which it gave 4 to 6 eV, HSE06 was 1.1 to 2.6 eV narrower than the measured band gap."}}, "run_times": {"this_property": ["HSE06 single point with band energies, 2 runs (14 atoms): 28 s (9 k-points, bands at 4 k-points) and 34 s (18 k-points, bands at 2 k-points) on 16 vCPUs (Intel Xeon).", "r²SCAN+SOC single point with band energies (14 atoms, 18 k-points, with a search for the band edges over many further k-points): 17 s on 16 vCPUs (Intel Xeon).", "HSE06+SOC single point (14 atoms, 9 k-points): 56 s on 16 vCPUs (Intel Xeon).", "r²SCAN single point, 2 runs (14 atoms): 17 s (18 k-points) and 31 s (100 k-points) on 4 vCPUs (Intel Xeon).", "r²SCAN single point with band energies, 2 runs (14 atoms, 18 k-points): 11 s (bands at 3 k-points) and 34 s (bands at 29 k-points) on 4 vCPUs (Intel Xeon).", "Together these used 42 vCPU-minutes."]}}